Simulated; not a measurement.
{"material": "TaB on 3C-SiC(110)", "family": "contacts to silicon carbide", "design": {"semiconductor": "3C-SiC", "face": "(110)", "contact": "TaB"}, "name": "TaB on 3C-SiC(110)", "semiconductor": "3C-SiC", "semiconductor_face": "(110)", "contact": "TaB", "contact_structure": "relaxed from COD 2310099", "contact_space_group": "Cmcm", "spin": "none, so any magnetic order is left out", "terminating_element": null, "segregated_element": null, "method": "Periodic cells of alternating semiconductor and contact, each with two interfaces and its own orientation of the contact, which takes the strain. The learned potential PET-MAD chose each cell's endings and arrangement. Our DFT code then relaxed all but the semiconductor's middle in r²SCAN (PAW, 480 eV). A barrier joins r²SCAN's Fermi level to the bulk's HSE06 band edges through the electrostatic potential in that middle, with spin–orbit coupling in the valence edge. It and the interface energy are means of the cell's two interfaces. The interface energy is against the bulk semiconductor and the strained contact, whose strain energy is the learned potential's, at the chemical potentials given, which are in the middle of any range that is left free, and against the pure element for any added atoms. That with no reservoir has each cell at the potentials that favour it least, of those that the two crystals allow. A relaxation has settled once its forces are under 0.12 eV/Å and the next step promises under 0.03 eV, or once they are under 0.35 eV/Å and two steps have gained under 0.03 eV.", "check_against_measurements": {"summary": "This method failed its comparison with measurements on such contacts. Against 8 published barriers of cleanly laid or reacted contacts on bare 6H-SiC, it was 0.39 eV off (root mean square), and 0.18 eV too high on average. Seven more, on oxygen-covered 3C-SiC, were 0.71 eV too low. Over all 15, the difference between two contacts was 0.51 eV off, which is worse than the 0.41 eV of predicting none, and had the right sign in only 12 of 23 pairs that differ by 0.2 eV or more. Most compounds, and interface energies, are unchecked. The calculated gaps are 0.11 to 0.14 eV under the measured ones in Hara's thesis (Kyoto University). So these values are this method's, and aren't known to be a real contact's.", "properties": {}}, "notes": ["every interface is clean and at 0 K; the search lets the outer 3 to 4 Å of each crystal mix, which for a reactive metal can take up most or all of the contact, as that may be only 11 Å thick", "the search is short and can miss the lowest arrangement, and the barriers have no image lowering or band bending", "the k-mesh is shifted to leave out the zone's centre, so states at a band's very edge aren't sampled; a negative barrier means that the Fermi level lies in the band, and its size is rough", "VASP supplied the band edges' small steps from the k-mesh to the true extrema, and the spin–orbit shift"], "caution": "Some of these results are doubtful; see the notes after them.", "electron_barrier_eV": 0.36, "hole_barrier_eV": 1.86, "hse06_band_gap_eV": 2.22, "interface_energy_J_per_m2": 2.94, "interface_energy_with_no_reservoir_J_per_m2": 3.53, "values_are": "means over the cells", "cells_without_a_result": 0, "barrier_standard_error_eV": 0.14, "barrier_standard_error_is": "from these cells' scatter", "chemical_potentials_against_the_elements_eV": {"Si": -0.36, "C": -0.36, "Ta": -0.88, "B": -0.88}, "cells": [{"contact_face": "(021)", "contact_strains_percent": [0.2, -5.0], "area_angstrom2": 67.0, "formula": "C80B40Si80Ta48", "electron_barrier_eV": 0.38, "hole_barrier_eV": 1.84, "interface_energy_J_per_m2": 2.9, "k_mesh": [6, 2, 1], "largest_force_eV_per_angstrom": 0.105, "relaxation_settled": true, "thickest_mixed_layer_angstrom": 0.0, "contact_atoms": 88, "contact_atoms_over_3.6_angstrom_from_the_semiconductors": 64, "structure_from_the_learned_potential": {"lattice_angstrom": [[3.079, 4.354, 0.0], [-9.236, 8.707, 0.0], [-1.126, 3.5, 40.195]], "species": ["Ta", "Ta", "Ta", "Ta", "Ta", "Ta", "Ta", "Ta", "B", "B", "B", "B", "B", "B", "B", "B", "Ta", "Ta", "Ta", "Ta", "Ta", "Ta", "Ta", "Ta", "C", "C", "C", "C", "Si", "Si", "Si", "C", "Si", "Si", "Si", "Si", "C", "Si", "C", "Si", "C", "Si", "C", "C", "C", "C", "Si", "Si", "Si", "C", "C", "C", "Si", "Si", "C", "Si", "Si", "C", "C", "C", "Si", "C", "Si", "Si", "Si", "C", "Si", "C", "Si", "C", "Si", "C", "Si", "C", "Si", "C", "Si", "C", "Si", "C", "Si", "C", "Si", "C", "Si", "C", "Si", "C", "Si", "C", "Si", "C", "Si", "C", "Si", "C", "Si", "C", "Si", "C", "Si", "C", "Si", "C", "Si", "C", "Si", "C", "Si", "C", "Si", "C", "Si", "C", "Si", "C", "Si", "C", "Si", "C", "Si", "C", "Si", "C", "Si", "C", "Si", "C", "Si", "C", "Si", "C", "Si", "C", "Si", "C", "Si", "C", "Si", "C", "Si", "C", "Si", "C", "Si", "C", "Si", "Si", "C", "C", "C", "Si", "C", "Si", "C", "Si", "Si", "C", "Si", "Si", "Si", "C", "C", "C", "Si", "C", "C", "C", "C", "Si", "C", "Si", "Si", "Si", "C", "Si", "Si", "Si", "Si", "Si", "C", "C", "C", "C", "Ta", "Ta", "Ta", "Ta", "Ta", "Ta", "Ta", "Ta", "B", "B", "B", "B", "B", "B", "B", "B", "Ta", "Ta", "Ta", "Ta", "Ta", "Ta", "Ta", "Ta", "B", "B", "B", "B", "B", "B", "B", "B", "Ta", "Ta", "Ta", "Ta", "Ta", "Ta", "Ta", "Ta", "B", "B", "B", "B", "B", "B", "B", "B", "Ta", "Ta", "Ta", "Ta", "Ta", "Ta", "Ta", "Ta", "B", "B", "B", "B", "B", "B", "B", "B"], "cartesian_positions_angstrom": [[-6.026, 10.485, -16.341], [0.14, 2.885, -16.341], [-2.948, 9.386, -16.302], [-2.942, 3.965, -16.304], [1.026, 5.591, -16.105], [-2.075, 6.656, -16.097], [-8.228, 8.841, -16.096], [-5.16, 7.727, -16.083], [2.097, 3.673, -15.247], [-0.98, 4.754, -15.234], [-7.147, 6.914, -15.221], [-4.08, 5.819, -15.163], [-7.679, 10.753, -14.727], [-4.617, 9.553, -14.68], [-1.457, 3.117, -14.653], [-1.513, 8.521, -14.621], [-0.318, 6.597, -13.745], [-3.391, 7.636, -13.666], [-6.537, 8.799, -13.626], [-0.278, 1.191, -13.624], [-5.775, 11.428, -13.592], [0.447, 3.927, -13.564], [-2.651, 4.886, -13.506], [-5.886, 6.029, -13.473], [-3.079, 3.323, -11.676], [-0.007, 3.046, -11.64], [-6.106, 7.668, -11.579], [-6.177, 12.006, -11.553], [-7.634, 10.73, -11.555], [-1.65, 2.102, -11.543], [-1.626, 6.652, -11.536], [-3.074, 7.854, -11.511], [-4.515, 6.662, -11.398], [-4.542, 10.974, -11.398], [-0.033, 4.256, -10.101], [-3.077, 4.349, -10.089], [-1.541, 5.426, -10.07], [3.058, 4.339, -10.022], [1.48, 5.367, -10.017], [-6.124, 8.696, -10.01], [-7.68, 9.74, -9.976], [-3.054, 8.802, -9.968], [-4.568, 5.482, -9.956], [-4.62, 9.829, -9.942], [-3.08, 3.262, -8.524], [-0.028, 3.226, -8.513], [-1.533, 6.524, -8.497], [-1.57, 2.14, -8.488], [1.533, 2.163, -8.466], [-6.172, 11.974, -8.467], [-3.052, 7.65, -8.466], [-6.138, 7.625, -8.456], [-4.584, 6.561, -8.424], [-4.619, 10.912, -8.421], [-1.54, 5.437, -6.954], [-0.012, 4.334, -6.956], [-3.077, 4.347, -6.953], [1.523, 5.43, -6.938], [-7.701, 9.794, -6.924], [-4.603, 5.451, -6.914], [-0.01, 0.001, -6.926], [-4.612, 9.805, -6.908], [-6.152, 8.718, -6.918], [-3.065, 8.722, -6.915], [-4.616, 10.891, -5.375], [-6.154, 7.622, -5.386], [-1.537, 6.525, -5.398], [-3.08, 3.264, -5.404], [-4.611, 6.536, -5.377], [-3.072, 7.621, -5.388], [-7.7, 10.886, -5.386], [-6.159, 11.974, -5.388], [-1.546, 2.172, -5.395], [-0.006, 3.262, -5.401], [-6.157, 8.708, -3.848], [-4.618, 9.796, -3.848], [-3.079, 4.354, -3.848], [-1.539, 5.442, -3.848], [-3.079, 8.708, -3.848], [-4.618, 5.442, -3.848], [-9.236, 8.708, -3.848], [-7.696, 9.796, -3.848], [0.0, 4.354, -3.848], [1.539, 5.442, -3.848], [-4.618, 10.884, -2.309], [-6.157, 7.619, -2.309], [-1.539, 6.531, -2.309], [-3.079, 3.265, -2.309], [-4.618, 6.531, -2.309], [-3.079, 7.619, -2.309], [-7.696, 10.884, -2.309], [-6.157, 11.973, -2.309], [-1.539, 2.177, -2.309], [0.0, 3.265, -2.309], [-6.157, 8.708, -0.77], [-4.618, 9.796, -0.77], [-3.079, 4.354, -0.77], [-1.539, 5.442, -0.77], [-3.079, 8.708, -0.77], [-4.618, 5.442, -0.77], [-9.236, 8.708, -0.77], [-7.696, 9.796, -0.77], [0.0, 4.354, -0.77], [1.539, 5.442, -0.77], [-4.618, 10.884, 0.77], [-6.157, 7.619, 0.77], [-1.539, 6.531, 0.77], [-3.079, 3.265, 0.77], [-4.618, 6.531, 0.77], [-3.079, 7.619, 0.77], [-7.696, 10.884, 0.77], [-6.157, 11.973, 0.77], [-1.539, 2.177, 0.77], [0.0, 3.265, 0.77], [-6.157, 8.708, 2.309], [-4.618, 9.796, 2.309], [-3.079, 4.354, 2.309], [-1.539, 5.442, 2.309], [-3.079, 8.708, 2.309], [-4.618, 5.442, 2.309], [-9.236, 8.708, 2.309], [-7.696, 9.796, 2.309], [0.0, 4.354, 2.309], [1.539, 5.442, 2.309], [-4.618, 10.884, 3.848], [-6.157, 7.619, 3.848], [-1.539, 6.531, 3.848], [-3.079, 3.265, 3.848], [-4.618, 6.531, 3.848], [-3.079, 7.619, 3.848], [-7.696, 10.884, 3.848], [-6.157, 11.973, 3.848], [-1.539, 2.177, 3.848], [0.0, 3.265, 3.848], [-6.154, 8.71, 5.379], [-4.615, 9.794, 5.381], [-3.083, 4.347, 5.393], [-1.543, 5.437, 5.398], [-3.078, 8.701, 5.393], [-4.619, 5.437, 5.396], [-9.234, 8.712, 5.384], [-7.694, 9.798, 5.39], [-0.0, 4.355, 5.389], [1.54, 5.445, 5.394], [-4.612, 10.89, 6.908], [-6.151, 7.618, 6.912], [1.544, 2.184, 6.929], [-1.542, 2.181, 6.937], [0.001, 3.268, 6.928], [-6.154, 11.982, 6.925], [-3.09, 3.252, 6.933], [-4.62, 6.52, 6.943], [-3.08, 7.607, 6.94], [-1.547, 6.511, 6.953], [-4.606, 9.804, 8.438], [-6.139, 8.72, 8.43], [-0.003, 0.027, 8.451], [-7.681, 9.8, 8.472], [0.006, 4.349, 8.471], [-3.102, 4.322, 8.476], [-3.075, 8.692, 8.475], [1.534, 5.457, 8.49], [-4.622, 5.432, 8.504], [-1.557, 5.407, 8.512], [-4.62, 10.939, 9.944], [-6.138, 7.617, 9.953], [0.033, 3.24, 9.985], [-6.164, 12.003, 9.984], [-3.125, 3.209, 10.005], [-7.668, 10.873, 10.03], [-3.074, 7.583, 10.034], [-1.54, 2.188, 10.05], [-4.623, 6.518, 10.064], [-1.554, 6.439, 10.103], [-4.647, 9.9, 11.411], [-6.116, 8.75, 11.422], [0.046, 0.084, 11.478], [-3.164, 8.787, 11.481], [-3.164, 4.326, 11.5], [0.09, 4.26, 11.555], [-7.654, 9.821, 11.59], [1.532, 5.54, 11.619], [-4.623, 5.515, 11.641], [-1.521, 5.27, 11.671], [-1.766, 3.439, 13.498], [1.208, 2.368, 13.508], [-4.869, 9.929, 13.523], [-1.817, 8.848, 13.625], [-4.157, 7.141, 13.642], [-7.379, 8.347, 13.66], [-1.067, 6.14, 13.68], [1.963, 4.996, 13.732], [-6.087, 6.35, 14.655], [-2.958, 5.277, 14.672], [-6.112, 11.758, 14.705], [0.065, 4.214, 14.735], [-6.617, 10.125, 15.19], [-0.446, 2.526, 15.222], [-3.481, 3.615, 15.241], [-3.53, 9.042, 15.244], [-5.526, 8.217, 16.079], [-8.599, 9.311, 16.11], [-2.431, 7.137, 16.114], [0.649, 6.055, 16.122], [-4.657, 10.918, 16.326], [-4.637, 5.481, 16.328], [-1.556, 4.398, 16.342], [1.508, 3.295, 16.345], [-3.556, 8.983, 17.194], [-3.547, 3.55, 17.207], [-6.634, 10.061, 17.202], [-0.471, 2.455, 17.215], [-4.082, 7.36, 17.833], [-0.996, 6.274, 17.845], [-7.158, 8.441, 17.833], [2.08, 5.179, 17.848], [-6.062, 6.513, 18.706], [-2.98, 5.43, 18.711], [-6.058, 11.95, 18.712], [0.1, 4.336, 18.718], [-2.115, 8.134, 18.912], [-2.11, 2.69, 18.916], [-5.193, 9.214, 18.907], [0.97, 1.594, 18.916], [-4.096, 7.287, 19.781], [-1.013, 6.201, 19.782], [-7.172, 8.367, 19.784], [2.068, 5.105, 19.784], [-4.624, 5.658, 20.425], [-1.541, 4.57, 20.424], [-4.622, 11.091, 20.428], [1.539, 3.474, 20.429], [-3.526, 9.163, 21.296], [-3.522, 3.728, 21.289], [-6.602, 10.246, 21.301], [-0.441, 2.633, 21.294], [-2.654, 6.432, 21.493], [0.428, 5.339, 21.492], [-5.737, 7.515, 21.499], [-8.81, 8.597, 21.5], [-4.636, 5.586, 22.364], [-1.552, 4.499, 22.357], [-4.64, 11.018, 22.378], [1.524, 3.398, 22.372], [-2.08, 8.317, 23.005], [-2.08, 2.879, 22.993], [-5.165, 9.386, 23.016], [0.994, 1.77, 23.009]]}, "structure_relaxed_in_r2scan": {"lattice_angstrom": [[3.079, 4.354, 0.0], [-9.236, 8.707, 0.0], [-1.092, 3.52, 40.218]], "species": ["Ta", "Ta", "Ta", "Ta", "Ta", "Ta", "Ta", "Ta", "B", "B", "B", "B", "B", "B", "B", "B", "Ta", "Ta", "Ta", "Ta", "Ta", "Ta", "Ta", "Ta", "C", "C", "C", "C", "Si", "Si", "Si", "C", "Si", "Si", "Si", "Si", "C", "Si", "C", "Si", "C", "Si", "C", "C", "C", "C", "Si", "Si", "Si", "C", "C", "C", "Si", "Si", "C", "Si", "Si", "C", "C", "C", "Si", "C", "Si", "Si", "Si", "C", "Si", "C", "Si", "C", "Si", "C", "Si", "C", "Si", "C", "Si", "C", "Si", "C", "Si", "C", "Si", "C", "Si", "C", "Si", "C", "Si", "C", "Si", "C", "Si", "C", "Si", "C", "Si", "C", "Si", "C", "Si", "C", "Si", "C", "Si", "C", "Si", "C", "Si", "C", "Si", "C", "Si", "C", "Si", "C", "Si", "C", "Si", "C", "Si", "C", "Si", "C", "Si", "C", "Si", "C", "Si", "C", "Si", "C", "Si", "C", "Si", "C", "Si", "C", "Si", "C", "Si", "C", "Si", "C", "Si", "C", "Si", "Si", "C", "C", "C", "Si", "C", "Si", "C", "Si", "Si", "C", "Si", "Si", "Si", "C", "C", "C", "Si", "C", "C", "C", "C", "Si", "C", "Si", "Si", "Si", "C", "Si", "Si", "Si", "Si", "Si", "C", "C", "C", "C", "Ta", "Ta", "Ta", "Ta", "Ta", "Ta", "Ta", "Ta", "B", "B", "B", "B", "B", "B", "B", "B", "Ta", "Ta", "Ta", "Ta", "Ta", "Ta", "Ta", "Ta", "B", "B", "B", "B", "B", "B", "B", "B", "Ta", "Ta", "Ta", "Ta", "Ta", "Ta", "Ta", "Ta", "B", "B", "B", "B", "B", "B", "B", "B", "Ta", "Ta", "Ta", "Ta", "Ta", "Ta", "Ta", "Ta", "B", "B", "B", "B", "B", "B", "B", "B"], "cartesian_positions_angstrom": [[-6.049, 10.515, -16.352], [0.119, 2.92, -16.341], [-2.971, 9.427, -16.315], [-2.97, 4.004, -16.31], [0.996, 5.629, -16.108], [-2.113, 6.701, -16.108], [-8.259, 8.88, -16.094], [-5.198, 7.768, -16.096], [2.07, 3.706, -15.257], [-1.015, 4.785, -15.236], [-7.189, 6.936, -15.229], [-4.105, 5.865, -15.162], [-7.687, 10.783, -14.716], [-4.638, 9.611, -14.693], [-1.48, 3.146, -14.647], [-1.553, 8.583, -14.621], [-0.359, 6.64, -13.746], [-3.415, 7.707, -13.64], [-6.51, 8.839, -13.6], [-0.289, 1.226, -13.644], [-5.809, 11.468, -13.59], [0.421, 3.977, -13.591], [-2.685, 4.95, -13.524], [-5.891, 6.13, -13.49], [-3.075, 3.332, -11.686], [0.033, 3.031, -11.658], [-6.105, 7.606, -11.59], [-6.16, 12.047, -11.542], [-7.582, 10.745, -11.565], [-1.635, 2.121, -11.552], [-1.616, 6.612, -11.515], [-3.069, 7.797, -11.477], [-4.494, 6.616, -11.396], [-4.582, 10.949, -11.411], [-0.009, 4.258, -10.1], [-3.07, 4.343, -10.081], [-1.527, 5.415, -10.043], [3.075, 4.367, -10.019], [1.491, 5.389, -10.019], [-6.121, 8.674, -10.021], [-7.653, 9.744, -9.984], [-3.057, 8.786, -9.961], [-4.569, 5.462, -9.946], [-4.624, 9.808, -9.948], [-3.075, 3.258, -8.51], [-0.014, 3.224, -8.512], [-1.525, 6.516, -8.484], [-1.563, 2.145, -8.486], [1.55, 2.164, -8.474], [-6.161, 11.983, -8.469], [-3.05, 7.639, -8.454], [-6.136, 7.61, -8.461], [-4.583, 6.549, -8.424], [-4.62, 10.904, -8.433], [-1.534, 5.432, -6.942], [-0.004, 4.333, -6.955], [-3.073, 4.346, -6.948], [1.53, 5.429, -6.935], [-7.693, 9.794, -6.927], [-4.601, 5.445, -6.909], [-0.002, 0.002, -6.929], [-4.611, 9.798, -6.913], [-6.15, 8.711, -6.924], [-3.062, 8.715, -6.912], [-4.616, 10.887, -5.38], [-6.152, 7.619, -5.386], [-1.535, 6.524, -5.395], [-3.076, 3.262, -5.399], [-4.61, 6.533, -5.378], [-3.071, 7.618, -5.383], [-7.696, 10.884, -5.389], [-6.156, 11.974, -5.388], [-1.543, 2.169, -5.395], [-0.003, 3.26, -5.399], [-6.157, 8.708, -3.848], [-4.618, 9.796, -3.848], [-3.079, 4.354, -3.848], [-1.539, 5.442, -3.848], [-3.079, 8.708, -3.848], [-4.618, 5.442, -3.848], [-9.236, 8.708, -3.848], [-7.696, 9.796, -3.848], [0.0, 4.354, -3.848], [1.539, 5.442, -3.848], [-4.618, 10.884, -2.309], [-6.157, 7.619, -2.309], [-1.539, 6.531, -2.309], [-3.079, 3.265, -2.309], [-4.618, 6.531, -2.309], [-3.079, 7.619, -2.309], [-7.696, 10.884, -2.309], [-6.157, 11.973, -2.309], [-1.539, 2.177, -2.309], [0.0, 3.265, -2.309], [-6.157, 8.708, -0.77], [-4.618, 9.796, -0.77], [-3.079, 4.354, -0.77], [-1.539, 5.442, -0.77], [-3.079, 8.708, -0.77], [-4.618, 5.442, -0.77], [-9.236, 8.708, -0.77], [-7.696, 9.796, -0.77], [0.0, 4.354, -0.77], [1.539, 5.442, -0.77], [-4.618, 10.884, 0.77], [-6.157, 7.619, 0.77], [-1.539, 6.531, 0.77], [-3.079, 3.265, 0.77], [-4.618, 6.531, 0.77], [-3.079, 7.619, 0.77], [-7.696, 10.884, 0.77], [-6.157, 11.973, 0.77], [-1.539, 2.177, 0.77], [0.0, 3.265, 0.77], [-6.157, 8.708, 2.309], [-4.618, 9.796, 2.309], [-3.079, 4.354, 2.309], [-1.539, 5.442, 2.309], [-3.079, 8.708, 2.309], [-4.618, 5.442, 2.309], [-9.236, 8.708, 2.309], [-7.696, 9.796, 2.309], [0.0, 4.354, 2.309], [1.539, 5.442, 2.309], [-4.618, 10.884, 3.848], [-6.157, 7.619, 3.848], [-1.539, 6.531, 3.848], [-3.079, 3.265, 3.848], [-4.618, 6.531, 3.848], [-3.079, 7.619, 3.848], [-7.696, 10.884, 3.848], [-6.157, 11.973, 3.848], [-1.539, 2.177, 3.848], [0.0, 3.265, 3.848], [-6.153, 8.708, 5.38], [-4.614, 9.793, 5.379], [-3.082, 4.345, 5.391], [-1.542, 5.434, 5.397], [-3.077, 8.699, 5.391], [-4.618, 5.436, 5.394], [-9.234, 8.709, 5.386], [-7.693, 9.796, 5.39], [0.002, 4.352, 5.39], [1.54, 5.443, 5.392], [-4.61, 10.884, 6.91], [-6.15, 7.615, 6.91], [1.545, 2.178, 6.932], [-1.539, 2.18, 6.936], [0.005, 3.265, 6.929], [-6.153, 11.976, 6.926], [-3.088, 3.25, 6.927], [-4.619, 6.518, 6.94], [-3.078, 7.602, 6.934], [-1.544, 6.508, 6.952], [-4.606, 9.798, 8.438], [-6.138, 8.712, 8.433], [-0.004, 0.018, 8.456], [-7.68, 9.787, 8.473], [0.017, 4.343, 8.475], [-3.102, 4.321, 8.469], [-3.072, 8.684, 8.471], [1.54, 5.459, 8.487], [-4.621, 5.426, 8.493], [-1.55, 5.397, 8.51], [-4.62, 10.928, 9.95], [-6.14, 7.606, 9.951], [0.05, 3.232, 9.988], [-6.17, 11.989, 9.985], [-3.123, 3.215, 9.998], [-7.665, 10.853, 10.036], [-3.068, 7.564, 10.018], [-1.532, 2.205, 10.042], [-4.624, 6.509, 10.055], [-1.544, 6.433, 10.096], [-4.637, 9.867, 11.403], [-6.091, 8.719, 11.429], [0.027, 0.049, 11.484], [-3.179, 8.742, 11.477], [-3.166, 4.333, 11.489], [0.134, 4.247, 11.57], [-7.655, 9.777, 11.602], [1.535, 5.574, 11.611], [-4.631, 5.504, 11.644], [-1.494, 5.231, 11.688], [-1.792, 3.442, 13.499], [1.213, 2.371, 13.504], [-4.878, 9.94, 13.528], [-1.826, 8.856, 13.627], [-4.139, 7.183, 13.672], [-7.394, 8.377, 13.647], [-1.098, 6.148, 13.68], [1.916, 4.994, 13.692], [-6.106, 6.382, 14.65], [-2.968, 5.288, 14.669], [-6.136, 11.779, 14.694], [0.049, 4.217, 14.721], [-6.614, 10.148, 15.194], [-0.446, 2.549, 15.207], [-3.495, 3.635, 15.241], [-3.525, 9.079, 15.254], [-5.526, 8.238, 16.082], [-8.607, 9.336, 16.106], [-2.437, 7.152, 16.116], [0.645, 6.076, 16.126], [-4.673, 10.948, 16.33], [-4.648, 5.509, 16.336], [-1.567, 4.414, 16.341], [1.492, 3.319, 16.348], [-3.563, 9.004, 17.198], [-3.557, 3.568, 17.216], [-6.649, 10.082, 17.212], [-0.48, 2.475, 17.228], [-4.082, 7.389, 17.832], [-0.999, 6.299, 17.848], [-7.165, 8.472, 17.828], [2.076, 5.209, 17.842], [-6.069, 6.545, 18.707], [-2.982, 5.456, 18.718], [-6.067, 11.981, 18.708], [0.1, 4.364, 18.72], [-2.114, 8.168, 18.921], [-2.11, 2.723, 18.926], [-5.199, 9.25, 18.914], [0.964, 1.625, 18.925], [-4.1, 7.321, 19.792], [-1.016, 6.235, 19.796], [-7.18, 8.403, 19.795], [2.061, 5.138, 19.799], [-4.624, 5.702, 20.434], [-1.538, 4.613, 20.435], [-4.623, 11.136, 20.428], [1.542, 3.519, 20.431], [-3.53, 9.206, 21.307], [-3.522, 3.768, 21.304], [-6.602, 10.292, 21.306], [-0.441, 2.676, 21.305], [-2.654, 6.479, 21.511], [0.432, 5.388, 21.51], [-5.742, 7.564, 21.513], [-8.814, 8.645, 21.516], [-4.638, 5.636, 22.388], [-1.547, 4.547, 22.375], [-4.643, 11.071, 22.397], [1.521, 3.444, 22.389], [-2.075, 8.377, 23.023], [-2.069, 2.938, 23.009], [-5.16, 9.448, 23.017], [1.0, 1.828, 23.012]]}}, {"contact_face": "(110)", "contact_strains_percent": [-2.4, -6.2], "area_angstrom2": 26.8, "formula": "C26B16Si26Ta20", "electron_barrier_eV": -0.04, "hole_barrier_eV": 2.26, "interface_energy_J_per_m2": 2.6, "k_mesh": [6, 6, 1], "largest_force_eV_per_angstrom": 0.044, "relaxation_settled": true, "thickest_mixed_layer_angstrom": 0.0, "contact_atoms": 36, "contact_atoms_over_3.6_angstrom_from_the_semiconductors": 24, "structure_from_the_learned_potential": {"lattice_angstrom": [[3.079, 4.354, 0.0], [-3.079, 4.354, 0.0], [-1.54, 2.215, 34.76]], "species": ["Ta", "Ta", "B", "B", "B", "B", "Ta", "Ta", "Ta", "Ta", "C", "C", "Si", "Si", "C", "C", "Si", "Si", "Si", "C", "Si", "C", "Si", "C", "Si", "C", "Si", "C", "Si", "C", "Si", "C", "Si", "C", "Si", "C", "Si", "C", "Si", "C", "Si", "C", "Si", "C", "Si", "C", "Si", "C", "Si", "C", "Si", "Si", "C", "C", "C", "C", "Si", "Si", "Si", "Si", "C", "C", "Ta", "Ta", "Ta", "Ta", "B", "B", "B", "B", "Ta", "Ta", "Ta", "Ta", "B", "B", "B", "B", "Ta", "Ta", "Ta", "Ta", "B", "B", "B", "B", "Ta", "Ta"], "cartesian_positions_angstrom": [[-1.538, 3.27, -13.017], [1.54, 3.27, -13.017], [-1.539, 5.421, -12.093], [1.54, 5.421, -12.093], [0.001, 4.458, -11.738], [0.001, 0.104, -11.738], [0.0, 6.574, -10.74], [0.0, 2.22, -10.74], [-1.538, 4.356, -9.988], [1.54, 4.356, -9.988], [0.0, 7.631, -8.495], [0.0, 3.277, -8.495], [-1.539, 6.496, -8.461], [1.54, 6.496, -8.461], [-1.539, 5.419, -6.918], [1.54, 5.419, -6.917], [-3.078, 4.34, -6.94], [0.0, 4.34, -6.94], [-1.54, 6.532, -5.372], [-0.001, 7.617, -5.403], [-1.54, 2.178, -5.372], [-0.0, 3.264, -5.404], [-3.079, 4.354, -3.848], [-1.539, 5.442, -3.848], [0.0, 4.354, -3.848], [1.539, 5.442, -3.848], [-1.539, 6.531, -2.309], [0.0, 7.619, -2.309], [-1.539, 2.177, -2.309], [0.0, 3.265, -2.309], [-3.079, 4.354, -0.77], [-1.539, 5.442, -0.77], [0.0, 4.354, -0.77], [1.539, 5.442, -0.77], [-1.539, 6.531, 0.77], [0.0, 7.619, 0.77], [-1.539, 2.177, 0.77], [0.0, 3.265, 0.77], [-3.079, 4.354, 2.309], [-1.539, 5.442, 2.309], [0.0, 4.354, 2.309], [1.539, 5.442, 2.309], [-1.539, 6.531, 3.848], [0.0, 7.619, 3.848], [-1.539, 2.177, 3.848], [0.0, 3.265, 3.848], [-3.079, 4.352, 5.385], [-1.539, 5.438, 5.392], [-0.0, 4.351, 5.386], [1.539, 5.438, 5.391], [1.54, 2.174, 6.914], [-1.539, 2.174, 6.914], [0.0, 7.613, 6.942], [-0.0, 3.259, 6.943], [1.54, 5.417, 8.455], [-1.539, 5.416, 8.454], [-3.079, 4.336, 8.481], [0.001, 4.337, 8.481], [1.539, 6.489, 10.0], [-1.54, 6.489, 10.0], [-0.0, 7.626, 10.047], [-0.0, 3.272, 10.047], [-1.539, 4.354, 11.553], [1.54, 4.354, 11.553], [0.0, 6.516, 12.286], [0.0, 2.163, 12.286], [-0.002, 8.651, 13.3], [-0.002, 4.297, 13.3], [-1.54, 3.327, 13.646], [1.538, 3.327, 13.646], [-1.54, 5.478, 14.576], [1.538, 5.478, 14.576], [0.0, 3.26, 15.462], [0.0, 7.614, 15.462], [-0.0, 1.047, 16.411], [-0.0, 5.4, 16.411], [-1.54, 4.45, 16.772], [1.539, 4.45, 16.772], [-1.54, 2.236, 17.722], [1.539, 2.236, 17.722], [0.0, 4.374, 18.598], [0.0, 8.728, 18.598], [0.0, 2.16, 19.547], [0.0, 6.513, 19.547], [-1.539, 5.562, 19.911], [1.539, 5.562, 19.911], [-1.539, 3.349, 20.853], [1.54, 3.349, 20.853]]}, "structure_relaxed_in_r2scan": {"lattice_angstrom": [[3.079, 4.354, 0.0], [-3.079, 4.354, 0.0], [-1.539, 2.19, 34.883]], "species": ["Ta", "Ta", "B", "B", "B", "B", "Ta", "Ta", "Ta", "Ta", "C", "C", "Si", "Si", "C", "C", "Si", "Si", "Si", "C", "Si", "C", "Si", "C", "Si", "C", "Si", "C", "Si", "C", "Si", "C", "Si", "C", "Si", "C", "Si", "C", "Si", "C", "Si", "C", "Si", "C", "Si", "C", "Si", "C", "Si", "C", "Si", "Si", "C", "C", "C", "C", "Si", "Si", "Si", "Si", "C", "C", "Ta", "Ta", "Ta", "Ta", "B", "B", "B", "B", "Ta", "Ta", "Ta", "Ta", "B", "B", "B", "B", "Ta", "Ta", "Ta", "Ta", "B", "B", "B", "B", "Ta", "Ta"], "cartesian_positions_angstrom": [[-1.54, 3.249, -13.062], [1.539, 3.249, -13.062], [-1.54, 5.403, -12.12], [1.539, 5.403, -12.12], [-0.0, 4.443, -11.784], [-0.0, 0.089, -11.784], [-0.0, 6.572, -10.74], [-0.0, 2.218, -10.74], [-1.54, 4.356, -10.024], [1.539, 4.356, -10.024], [-0.0, 7.658, -8.528], [-0.0, 3.304, -8.529], [-1.54, 6.481, -8.488], [1.539, 6.481, -8.488], [-1.54, 5.428, -6.912], [1.539, 5.428, -6.912], [-3.079, 4.345, -6.954], [-0.0, 4.345, -6.954], [-1.54, 6.533, -5.382], [-0.0, 7.619, -5.4], [-1.54, 2.179, -5.382], [-0.0, 3.266, -5.4], [-3.079, 4.354, -3.848], [-1.539, 5.442, -3.848], [0.0, 4.354, -3.848], [1.539, 5.442, -3.848], [-1.539, 6.531, -2.309], [0.0, 7.619, -2.309], [-1.539, 2.177, -2.309], [0.0, 3.265, -2.309], [-3.079, 4.354, -0.77], [-1.539, 5.442, -0.77], [0.0, 4.354, -0.77], [1.539, 5.442, -0.77], [-1.539, 6.531, 0.77], [0.0, 7.619, 0.77], [-1.539, 2.177, 0.77], [0.0, 3.265, 0.77], [-3.079, 4.354, 2.309], [-1.539, 5.442, 2.309], [0.0, 4.354, 2.309], [1.539, 5.442, 2.309], [-1.539, 6.531, 3.848], [0.0, 7.619, 3.848], [-1.539, 2.177, 3.848], [0.0, 3.265, 3.848], [-3.079, 4.353, 5.394], [-1.54, 5.443, 5.387], [0.0, 4.353, 5.394], [1.539, 5.444, 5.388], [1.539, 2.177, 6.925], [-1.539, 2.177, 6.926], [-0.0, 7.618, 6.944], [0.0, 3.265, 6.944], [1.539, 5.427, 8.458], [-1.539, 5.428, 8.457], [-3.078, 4.342, 8.501], [-0.0, 4.342, 8.501], [1.539, 6.471, 10.039], [-1.539, 6.471, 10.039], [-0.0, 7.658, 10.082], [-0.0, 3.304, 10.082], [-1.539, 4.341, 11.585], [1.539, 4.341, 11.585], [-0.0, 6.503, 12.309], [-0.0, 2.149, 12.309], [-0.0, 8.641, 13.348], [-0.0, 4.287, 13.348], [-1.539, 3.33, 13.68], [1.539, 3.33, 13.68], [-1.539, 5.474, 14.631], [1.539, 5.474, 14.631], [-0.0, 3.239, 15.498], [-0.0, 7.592, 15.498], [-0.0, 1.02, 16.47], [-0.0, 5.374, 16.47], [-1.539, 4.429, 16.818], [1.539, 4.429, 16.818], [-1.54, 2.209, 17.786], [1.539, 2.209, 17.786], [-0.0, 4.337, 18.657], [-0.0, 8.691, 18.657], [-0.0, 2.12, 19.619], [-0.0, 6.474, 19.619], [-1.54, 5.527, 19.973], [1.539, 5.527, 19.973], [-1.54, 3.31, 20.929], [1.539, 3.31, 20.929]]}}, {"contact_face": "(001)", "contact_strains_percent": [0.2, -6.1], "area_angstrom2": 53.6, "formula": "C48B34Si48Ta36", "electron_barrier_eV": 0.59, "hole_barrier_eV": 1.64, "interface_energy_J_per_m2": 2.93, "k_mesh": [4, 4, 1], "largest_force_eV_per_angstrom": 0.1, "relaxation_settled": true, "thickest_mixed_layer_angstrom": 0.0, "contact_atoms": 70, "contact_atoms_over_3.6_angstrom_from_the_semiconductors": 51, "structure_from_the_learned_potential": {"lattice_angstrom": [[6.157, 0.0, 0.0], [0.0, 8.707, 0.0], [-1.539, -2.176, 33.382]], "species": ["B", "B", "Ta", "Ta", "Ta", "Ta", "B", "B", "Ta", "Ta", "B", "B", "B", "B", "Ta", "Ta", "B", "B", "B", "Ta", "Ta", "Ta", "Ta", "Si", "Si", "C", "Si", "Si", "C", "C", "C", "C", "C", "Si", "Si", "C", "C", "Si", "Si", "Si", "C", "Si", "C", "Si", "C", "Si", "C", "Si", "C", "Si", "C", "Si", "C", "Si", "C", "Si", "C", "Si", "C", "Si", "C", "Si", "C", "Si", "C", "Si", "C", "Si", "C", "Si", "C", "Si", "C", "Si", "C", "Si", "C", "Si", "C", "Si", "C", "Si", "C", "Si", "C", "Si", "C", "Si", "C", "Si", "C", "Si", "C", "Si", "C", "Si", "C", "Si", "C", "Si", "C", "Si", "C", "Si", "Si", "C", "C", "Si", "Si", "C", "C", "C", "C", "C", "Si", "Si", "C", "Si", "Si", "Ta", "Ta", "Ta", "Ta", "B", "B", "B", "Ta", "Ta", "B", "B", "B", "B", "Ta", "Ta", "B", "B", "Ta", "Ta", "B", "B", "Ta", "Ta", "Ta", "Ta", "Ta", "Ta", "B", "B", "B", "B", "Ta", "Ta", "Ta", "Ta", "B", "B", "B", "B", "Ta", "Ta", "Ta", "Ta", "B", "B", "B", "B"], "cartesian_positions_angstrom": [[1.543, 5.869, -13.514], [4.62, 5.869, -13.514], [4.621, 8.459, -13.488], [1.543, 8.459, -13.487], [0.004, 4.073, -13.476], [3.082, 4.067, -13.469], [0.004, 1.529, -13.452], [3.082, 1.552, -13.444], [0.003, 6.656, -11.941], [3.081, 6.661, -11.935], [4.621, 4.85, -11.913], [1.543, 4.849, -11.913], [3.082, 0.444, -11.887], [0.003, 0.421, -11.869], [4.634, 2.258, -11.794], [1.531, 2.258, -11.792], [4.619, 5.87, -10.437], [1.542, 5.87, -10.437], [3.085, 1.4, -10.381], [3.082, 4.161, -10.28], [0.002, 4.173, -10.268], [4.606, 8.413, -10.19], [1.558, 8.417, -10.188], [1.571, 2.192, -8.547], [4.585, 2.194, -8.543], [0.002, 7.645, -8.508], [1.537, 6.46, -8.476], [4.621, 6.46, -8.476], [3.08, 7.606, -8.482], [0.0, 3.221, -8.399], [3.078, 3.275, -8.361], [1.544, 1.07, -6.962], [4.612, 1.07, -6.961], [0.0, -0.002, -6.968], [3.079, -0.016, -6.955], [4.626, 5.425, -6.91], [1.531, 5.425, -6.91], [0.0, 4.322, -6.913], [3.079, 4.35, -6.891], [4.622, 6.543, -5.382], [3.079, 3.259, -5.368], [4.616, 2.17, -5.401], [3.079, 7.621, -5.392], [1.535, 6.543, -5.383], [6.157, 3.254, -5.374], [1.541, 2.17, -5.401], [6.157, 7.632, -5.399], [0.0, 0.0, -3.848], [4.618, 5.442, -3.848], [0.0, 4.354, -3.848], [4.618, 1.088, -3.848], [3.079, 0.0, -3.848], [1.539, 5.442, -3.848], [3.079, 4.354, -3.848], [1.539, 1.088, -3.848], [1.539, 2.177, -2.309], [0.0, 7.619, -2.309], [1.539, 6.531, -2.309], [0.0, 3.265, -2.309], [4.618, 2.177, -2.309], [3.079, 7.619, -2.309], [4.618, 6.531, -2.309], [3.079, 3.265, -2.309], [3.079, 4.354, -0.77], [1.539, 1.088, -0.77], [3.079, 0.0, -0.77], [1.539, 5.442, -0.77], [6.157, 4.354, -0.77], [4.618, 1.088, -0.77], [6.157, 0.0, -0.77], [4.618, 5.442, -0.77], [4.618, 6.531, 0.77], [3.079, 3.265, 0.77], [4.618, 2.177, 0.77], [3.079, 7.619, 0.77], [1.539, 6.531, 0.77], [0.0, 3.265, 0.77], [1.539, 2.177, 0.77], [0.0, 7.619, 0.77], [0.0, 0.0, 2.309], [4.618, 5.442, 2.309], [0.0, 4.354, 2.309], [4.618, 1.088, 2.309], [3.079, 0.0, 2.309], [1.539, 5.442, 2.309], [3.079, 4.354, 2.309], [1.539, 1.088, 2.309], [1.539, 2.177, 3.848], [0.0, 7.619, 3.848], [1.539, 6.531, 3.848], [0.0, 3.265, 3.848], [4.618, 2.177, 3.848], [3.079, 7.619, 3.848], [4.618, 6.531, 3.848], [3.079, 3.265, 3.848], [3.074, 4.365, 5.383], [1.54, 1.077, 5.374], [3.081, -0.008, 5.401], [1.539, 5.453, 5.398], [0.005, 4.364, 5.384], [4.618, 1.082, 5.368], [-0.002, -0.008, 5.401], [4.618, 5.442, 5.391], [4.618, 2.171, 6.892], [1.539, 2.143, 6.917], [0.009, 3.245, 6.91], [3.07, 3.245, 6.91], [4.618, 6.514, 6.955], [1.539, 6.528, 6.968], [3.084, 7.598, 6.957], [6.151, 7.598, 6.957], [4.618, 1.093, 8.362], [1.539, 1.037, 8.404], [4.62, 5.429, 8.482], [3.077, 4.284, 8.476], [0.004, 4.284, 8.476], [1.541, 5.468, 8.508], [3.111, 0.007, 8.544], [6.123, 0.007, 8.544], [3.099, 6.243, 10.19], [6.146, 6.242, 10.191], [1.544, 2.0, 10.269], [4.623, 1.985, 10.277], [4.625, 7.935, 10.382], [3.084, 3.698, 10.439], [0.004, 3.698, 10.439], [3.071, 0.084, 11.792], [0.016, 0.084, 11.794], [1.544, 6.956, 11.872], [4.622, 6.976, 11.89], [3.084, 2.674, 11.914], [0.004, 2.675, 11.914], [4.622, 4.486, 11.935], [1.543, 4.482, 11.942], [4.621, 8.084, 13.443], [1.543, 8.061, 13.451], [4.622, 1.893, 13.47], [1.544, 1.9, 13.476], [3.083, 3.695, 13.515], [0.003, 3.695, 13.515], [0.004, 6.285, 13.489], [3.083, 6.285, 13.489], [3.082, 0.093, 15.076], [0.005, 0.093, 15.076], [4.621, 4.455, 15.097], [1.543, 4.454, 15.098], [3.084, 2.656, 15.091], [0.004, 2.656, 15.091], [4.622, 7.017, 15.094], [1.544, 7.016, 15.092], [3.083, 6.27, 16.692], [0.004, 6.27, 16.692], [4.622, 1.904, 16.69], [1.544, 1.904, 16.691], [3.082, 3.697, 16.692], [0.004, 3.697, 16.692], [4.622, 8.062, 16.69], [1.543, 8.062, 16.692], [3.083, 0.092, 18.307], [0.003, 0.092, 18.307], [4.621, 4.453, 18.285], [1.543, 4.454, 18.286], [3.082, 2.654, 18.294], [0.005, 2.654, 18.294], [4.622, 7.014, 18.293], [1.544, 7.016, 18.292]]}, "structure_relaxed_in_r2scan": {"lattice_angstrom": [[6.157, 0.0, 0.0], [0.0, 8.707, 0.0], [-1.537, -2.174, 33.452]], "species": ["B", "B", "Ta", "Ta", "Ta", "Ta", "B", "B", "Ta", "Ta", "B", "B", "B", "B", "Ta", "Ta", "B", "B", "B", "Ta", "Ta", "Ta", "Ta", "Si", "Si", "C", "Si", "Si", "C", "C", "C", "C", "C", "Si", "Si", "C", "C", "Si", "Si", "Si", "C", "Si", "C", "Si", "C", "Si", "C", "Si", "C", "Si", "C", "Si", "C", "Si", "C", "Si", "C", "Si", "C", "Si", "C", "Si", "C", "Si", "C", "Si", "C", "Si", "C", "Si", "C", "Si", "C", "Si", "C", "Si", "C", "Si", "C", "Si", "C", "Si", "C", "Si", "C", "Si", "C", "Si", "C", "Si", "C", "Si", "C", "Si", "C", "Si", "C", "Si", "C", "Si", "C", "Si", "C", "Si", "Si", "C", "C", "Si", "Si", "C", "C", "C", "C", "C", "Si", "Si", "C", "Si", "Si", "Ta", "Ta", "Ta", "Ta", "B", "B", "B", "Ta", "Ta", "B", "B", "B", "B", "Ta", "Ta", "B", "B", "Ta", "Ta", "B", "B", "Ta", "Ta", "Ta", "Ta", "Ta", "Ta", "B", "B", "B", "B", "Ta", "Ta", "Ta", "Ta", "B", "B", "B", "B", "Ta", "Ta", "Ta", "Ta", "B", "B", "B", "B"], "cartesian_positions_angstrom": [[1.539, 5.878, -13.536], [4.622, 5.878, -13.536], [4.619, 8.458, -13.519], [1.541, 8.458, -13.52], [0.002, 4.077, -13.505], [3.08, 4.073, -13.49], [0.002, 1.545, -13.472], [3.08, 1.56, -13.465], [0.002, 6.644, -11.953], [3.08, 6.659, -11.954], [4.62, 4.852, -11.929], [1.54, 4.852, -11.929], [3.08, 0.463, -11.911], [0.001, 0.432, -11.884], [4.643, 2.265, -11.821], [1.517, 2.265, -11.821], [4.615, 5.887, -10.427], [1.544, 5.886, -10.427], [3.08, 1.43, -10.347], [3.08, 4.139, -10.283], [0.001, 4.171, -10.29], [4.585, 8.398, -10.229], [1.574, 8.398, -10.229], [1.575, 2.19, -8.524], [4.584, 2.191, -8.523], [0.001, 7.657, -8.492], [1.536, 6.493, -8.453], [4.623, 6.493, -8.453], [3.079, 7.609, -8.477], [0.001, 3.209, -8.418], [3.08, 3.288, -8.362], [1.549, 1.072, -6.952], [4.611, 1.073, -6.953], [0.001, 0.002, -6.95], [3.08, -0.016, -6.948], [4.63, 5.425, -6.916], [1.528, 5.426, -6.915], [0.001, 4.323, -6.919], [3.079, 4.363, -6.886], [4.624, 6.54, -5.382], [3.079, 3.264, -5.37], [4.616, 2.172, -5.398], [3.079, 7.617, -5.39], [1.533, 6.54, -5.382], [6.157, 3.257, -5.38], [1.542, 2.173, -5.398], [6.157, 7.629, -5.389], [0.0, 0.0, -3.848], [4.618, 5.442, -3.848], [0.0, 4.354, -3.848], [4.618, 1.088, -3.848], [3.079, 0.0, -3.848], [1.539, 5.442, -3.848], [3.079, 4.354, -3.848], [1.539, 1.088, -3.848], [1.539, 2.177, -2.309], [0.0, 7.619, -2.309], [1.539, 6.531, -2.309], [0.0, 3.265, -2.309], [4.618, 2.177, -2.309], [3.079, 7.619, -2.309], [4.618, 6.531, -2.309], [3.079, 3.265, -2.309], [3.079, 4.354, -0.77], [1.539, 1.088, -0.77], [3.079, 0.0, -0.77], [1.539, 5.442, -0.77], [6.157, 4.354, -0.77], [4.618, 1.088, -0.77], [6.157, 0.0, -0.77], [4.618, 5.442, -0.77], [4.618, 6.531, 0.77], [3.079, 3.265, 0.77], [4.618, 2.177, 0.77], [3.079, 7.619, 0.77], [1.539, 6.531, 0.77], [0.0, 3.265, 0.77], [1.539, 2.177, 0.77], [0.0, 7.619, 0.77], [0.0, 0.0, 2.309], [4.618, 5.442, 2.309], [0.0, 4.354, 2.309], [4.618, 1.088, 2.309], [3.079, 0.0, 2.309], [1.539, 5.442, 2.309], [3.079, 4.354, 2.309], [1.539, 1.088, 2.309], [1.539, 2.177, 3.848], [0.0, 7.619, 3.848], [1.539, 6.531, 3.848], [0.0, 3.265, 3.848], [4.618, 2.177, 3.848], [3.079, 7.619, 3.848], [4.618, 6.531, 3.848], [3.079, 3.265, 3.848], [3.073, 4.363, 5.38], [1.54, 1.08, 5.379], [3.081, -0.004, 5.397], [1.54, 5.452, 5.388], [0.006, 4.364, 5.38], [4.618, 1.088, 5.368], [-0.002, -0.004, 5.396], [4.618, 5.441, 5.389], [4.618, 2.185, 6.884], [1.54, 2.146, 6.917], [0.012, 3.249, 6.912], [3.068, 3.248, 6.913], [4.619, 6.516, 6.946], [1.54, 6.533, 6.948], [3.087, 7.603, 6.95], [6.15, 7.604, 6.95], [4.618, 1.11, 8.358], [1.54, 1.031, 8.413], [4.619, 5.432, 8.473], [3.076, 4.316, 8.449], [0.005, 4.316, 8.448], [1.541, 5.479, 8.488], [3.113, 0.011, 8.523], [6.123, 0.012, 8.522], [3.117, 6.224, 10.221], [6.125, 6.224, 10.221], [1.542, 1.996, 10.282], [4.621, 1.964, 10.277], [4.622, 7.964, 10.339], [3.085, 3.71, 10.42], [-0.001, 3.71, 10.42], [3.058, 0.09, 11.812], [0.027, 0.09, 11.814], [1.542, 6.965, 11.874], [4.621, 6.996, 11.902], [3.081, 2.677, 11.921], [0.004, 2.678, 11.921], [4.621, 4.484, 11.946], [1.543, 4.469, 11.944], [4.621, 8.092, 13.455], [1.543, 8.077, 13.462], [4.621, 1.898, 13.48], [1.543, 1.902, 13.495], [3.08, 3.703, 13.526], [0.006, 3.702, 13.526], [0.003, 6.283, 13.509], [3.082, 6.283, 13.509], [3.078, 0.087, 15.096], [0.007, 0.087, 15.096], [4.621, 4.453, 15.116], [1.543, 4.451, 15.12], [3.083, 2.651, 15.111], [0.002, 2.651, 15.111], [4.621, 7.008, 15.117], [1.543, 7.007, 15.123], [3.082, 6.267, 16.72], [0.003, 6.267, 16.72], [4.621, 1.905, 16.716], [1.543, 1.905, 16.724], [3.082, 3.7, 16.72], [0.004, 3.7, 16.72], [4.621, 8.062, 16.716], [1.543, 8.063, 16.723], [3.086, 0.087, 18.344], [-0.0, 0.087, 18.344], [4.622, 4.451, 18.321], [1.543, 4.453, 18.325], [3.081, 2.651, 18.329], [0.005, 2.651, 18.329], [4.621, 7.007, 18.317], [1.543, 7.008, 18.323]]}}, {"contact_face": "(111)", "contact_strains_percent": [3.7, -5.1], "area_angstrom2": 40.2, "formula": "C39B23Si39Ta24", "electron_barrier_eV": 0.52, "hole_barrier_eV": 1.7, "interface_energy_J_per_m2": 3.34, "rough_electron_barriers_at_the_semiconductors_upper_and_lower_faces_from_the_field_in_its_middle_eV": [0.4, 0.64], "k_mesh": [6, 4, 1], "largest_force_eV_per_angstrom": 0.054, "relaxation_settled": true, "thickest_mixed_layer_angstrom": 0.0, "contact_atoms": 47, "contact_atoms_over_3.6_angstrom_from_the_semiconductors": 32, "structure_from_the_learned_potential": {"lattice_angstrom": [[3.079, 4.354, 0.0], [-6.157, 4.354, 0.0], [-0.172, 3.155, 33.541]], "species": ["B", "B", "Ta", "Ta", "Ta", "Ta", "B", "B", "B", "B", "Ta", "Ta", "Ta", "Ta", "B", "Si", "C", "C", "Si", "C", "Si", "C", "Si", "Si", "Si", "C", "C", "Si", "C", "Si", "C", "Si", "C", "Si", "C", "Si", "C", "Si", "C", "Si", "C", "Si", "C", "Si", "C", "Si", "C", "Si", "C", "Si", "C", "Si", "C", "Si", "C", "Si", "C", "Si", "C", "Si", "C", "Si", "C", "Si", "C", "Si", "C", "Si", "C", "Si", "C", "Si", "C", "Si", "C", "Si", "Si", "Si", "C", "C", "C", "C", "C", "C", "Si", "Si", "Si", "Si", "Si", "C", "C", "Si", "C", "B", "B", "Ta", "Ta", "Ta", "Ta", "B", "B", "B", "B", "Ta", "Ta", "Ta", "Ta", "B", "B", "B", "B", "Ta", "Ta", "Ta", "Ta", "B", "B", "B", "B", "Ta", "Ta", "Ta", "Ta", "B", "B"], "cartesian_positions_angstrom": [[-3.037, 7.131, -13.089], [-1.49, 2.77, -13.059], [-3.86, 3.462, -12.901], [0.768, 3.454, -12.854], [-1.714, 5.165, -12.478], [-0.161, 0.816, -12.375], [-4.048, 5.82, -12.267], [0.591, 5.836, -12.26], [-0.575, 6.526, -11.003], [1.012, 2.14, -10.905], [-2.984, 7.201, -10.707], [-1.509, 2.966, -10.622], [-3.86, 4.543, -10.214], [0.665, 4.592, -10.209], [-1.573, 5.353, -10.176], [1.537, 2.227, -8.526], [-3.041, 7.691, -8.516], [-0.055, 3.228, -8.508], [-1.493, 6.51, -8.47], [-3.05, 3.284, -8.481], [-1.584, 2.134, -8.298], [-4.604, 5.461, -6.951], [-6.133, 4.352, -6.962], [-3.069, 4.37, -6.952], [-0.038, 4.32, -6.946], [-1.542, 5.442, -6.92], [1.525, 5.373, -6.859], [-1.536, 6.537, -5.384], [-3.078, 3.274, -5.399], [-4.613, 6.539, -5.393], [-3.07, 7.625, -5.404], [-1.548, 2.173, -5.359], [-0.01, 3.253, -5.394], [-3.079, 4.354, -3.848], [-1.539, 5.442, -3.848], [-6.157, 4.354, -3.848], [-4.618, 5.442, -3.848], [0.0, 4.354, -3.848], [-1.539, 1.088, -3.848], [-1.539, 6.531, -2.309], [-3.079, 3.265, -2.309], [-4.618, 6.531, -2.309], [-3.079, 7.619, -2.309], [-1.539, 2.177, -2.309], [0.0, 3.265, -2.309], [-3.079, 4.354, -0.77], [-1.539, 5.442, -0.77], [-6.157, 4.354, -0.77], [-4.618, 5.442, -0.77], [0.0, 4.354, -0.77], [-1.539, 1.088, -0.77], [-1.539, 6.531, 0.77], [-3.079, 3.265, 0.77], [-4.618, 6.531, 0.77], [-3.079, 7.619, 0.77], [-1.539, 2.177, 0.77], [0.0, 3.265, 0.77], [-3.079, 4.354, 2.309], [-1.539, 5.442, 2.309], [-6.157, 4.354, 2.309], [-4.618, 5.442, 2.309], [0.0, 4.354, 2.309], [-1.539, 1.088, 2.309], [-1.539, 6.531, 3.848], [-3.079, 3.265, 3.848], [-4.618, 6.531, 3.848], [-3.079, 7.619, 3.848], [-1.539, 2.177, 3.848], [0.0, 3.265, 3.848], [-3.085, 4.346, 5.389], [-1.544, 5.429, 5.381], [-6.152, 4.357, 5.387], [-4.615, 5.448, 5.386], [0.001, 4.351, 5.402], [-1.538, 1.087, 5.392], [1.555, 2.197, 6.913], [-1.547, 6.502, 6.915], [-1.548, 2.179, 6.931], [-3.096, 3.241, 6.923], [-3.063, 7.631, 6.938], [0.002, 3.264, 6.969], [-4.59, 5.458, 8.43], [-1.566, 5.368, 8.441], [-1.542, 1.094, 8.46], [0.012, 0.068, 8.452], [-3.105, 4.287, 8.487], [0.015, 4.336, 8.534], [-1.654, 6.522, 9.901], [-4.457, 6.486, 9.983], [-3.12, 3.158, 10.004], [-3.066, 7.774, 10.006], [-1.568, 2.124, 10.078], [0.016, 3.238, 10.189], [-2.386, 8.1, 11.558], [-0.67, 3.838, 11.631], [-3.032, 4.543, 11.768], [1.604, 4.429, 11.788], [-0.781, 6.222, 12.25], [0.661, 1.824, 12.288], [-1.671, 2.561, 12.494], [-3.265, 6.885, 12.553], [-2.835, 3.289, 13.828], [1.76, 3.258, 13.855], [-5.184, 3.918, 13.997], [-0.564, 3.94, 14.021], [-1.498, 1.288, 14.471], [-3.036, 5.636, 14.477], [-0.767, 6.323, 14.636], [0.754, 1.965, 14.659], [-1.937, 7.051, 16.039], [-0.402, 2.696, 16.052], [-2.75, 3.372, 16.225], [1.868, 3.371, 16.228], [-5.226, 5.084, 16.684], [-0.6, 5.089, 16.69], [-2.956, 5.764, 16.862], [-1.419, 1.414, 16.868], [-4.11, 6.486, 18.252], [-2.572, 2.135, 18.274], [-1.842, 7.162, 18.432], [-0.308, 2.817, 18.443], [1.834, 4.527, 18.898], [-2.77, 4.523, 18.897], [-5.13, 5.207, 19.062], [-0.507, 5.195, 19.095]]}, "structure_relaxed_in_r2scan": {"lattice_angstrom": [[3.079, 4.354, 0.0], [-6.157, 4.354, 0.0], [-0.107, 3.174, 33.546]], "species": ["B", "B", "Ta", "Ta", "Ta", "Ta", "B", "B", "B", "B", "Ta", "Ta", "Ta", "Ta", "B", "Si", "C", "C", "Si", "C", "Si", "C", "Si", "Si", "Si", "C", "C", "Si", "C", "Si", "C", "Si", "C", "Si", "C", "Si", "C", "Si", "C", "Si", "C", "Si", "C", "Si", "C", "Si", "C", "Si", "C", "Si", "C", "Si", "C", "Si", "C", "Si", "C", "Si", "C", "Si", "C", "Si", "C", "Si", "C", "Si", "C", "Si", "C", "Si", "C", "Si", "C", "Si", "C", "Si", "Si", "Si", "C", "C", "C", "C", "C", "C", "Si", "Si", "Si", "Si", "Si", "C", "C", "Si", "C", "B", "B", "Ta", "Ta", "Ta", "Ta", "B", "B", "B", "B", "Ta", "Ta", "Ta", "Ta", "B", "B", "B", "B", "Ta", "Ta", "Ta", "Ta", "B", "B", "B", "B", "Ta", "Ta", "Ta", "Ta", "B", "B"], "cartesian_positions_angstrom": [[-3.059, 7.131, -13.096], [-1.507, 2.782, -13.068], [-3.874, 3.471, -12.898], [0.743, 3.476, -12.869], [-1.718, 5.185, -12.478], [-0.166, 0.82, -12.409], [-4.068, 5.836, -12.285], [0.596, 5.858, -12.269], [-0.545, 6.521, -10.996], [0.984, 2.137, -10.944], [-3.002, 7.185, -10.697], [-1.496, 2.978, -10.603], [-3.882, 4.544, -10.275], [0.698, 4.583, -10.234], [-1.546, 5.354, -10.174], [1.557, 2.179, -8.527], [-3.047, 7.709, -8.533], [-0.032, 3.203, -8.527], [-1.489, 6.528, -8.477], [-3.06, 3.303, -8.466], [-1.6, 2.121, -8.313], [-4.602, 5.46, -6.926], [-6.13, 4.362, -6.965], [-3.07, 4.376, -6.944], [-0.036, 4.316, -6.962], [-1.538, 5.448, -6.93], [1.524, 5.376, -6.858], [-1.533, 6.537, -5.39], [-3.076, 3.273, -5.39], [-4.613, 6.542, -5.392], [-3.068, 7.627, -5.404], [-1.55, 2.174, -5.361], [-0.012, 3.255, -5.395], [-3.079, 4.354, -3.848], [-1.539, 5.442, -3.848], [-6.157, 4.354, -3.848], [-4.618, 5.442, -3.848], [0.0, 4.354, -3.848], [-1.539, 1.088, -3.848], [-1.539, 6.531, -2.309], [-3.079, 3.265, -2.309], [-4.618, 6.531, -2.309], [-3.079, 7.619, -2.309], [-1.539, 2.177, -2.309], [0.0, 3.265, -2.309], [-3.079, 4.354, -0.77], [-1.539, 5.442, -0.77], [-6.157, 4.354, -0.77], [-4.618, 5.442, -0.77], [0.0, 4.354, -0.77], [-1.539, 1.088, -0.77], [-1.539, 6.531, 0.77], [-3.079, 3.265, 0.77], [-4.618, 6.531, 0.77], [-3.079, 7.619, 0.77], [-1.539, 2.177, 0.77], [0.0, 3.265, 0.77], [-3.079, 4.354, 2.309], [-1.539, 5.442, 2.309], [-6.157, 4.354, 2.309], [-4.618, 5.442, 2.309], [0.0, 4.354, 2.309], [-1.539, 1.088, 2.309], [-1.539, 6.531, 3.848], [-3.079, 3.265, 3.848], [-4.618, 6.531, 3.848], [-3.079, 7.619, 3.848], [-1.539, 2.177, 3.848], [0.0, 3.265, 3.848], [-3.089, 4.347, 5.386], [-1.548, 5.429, 5.381], [-6.153, 4.358, 5.388], [-4.617, 5.451, 5.387], [-0.002, 4.351, 5.401], [-1.54, 1.087, 5.388], [1.551, 2.198, 6.918], [-1.55, 6.502, 6.915], [-1.554, 2.177, 6.927], [-3.102, 3.242, 6.919], [-3.065, 7.632, 6.942], [-0.004, 3.261, 6.967], [-4.593, 5.471, 8.439], [-1.576, 5.37, 8.45], [-1.551, 1.093, 8.453], [0.007, 0.079, 8.456], [-3.115, 4.286, 8.481], [0.008, 4.333, 8.535], [-1.687, 6.519, 9.907], [-4.427, 6.467, 10.014], [-3.141, 3.162, 10.004], [-3.071, 7.794, 10.019], [-1.589, 2.11, 10.08], [0.007, 3.236, 10.206], [-2.364, 8.11, 11.567], [-0.678, 3.833, 11.622], [-3.022, 4.54, 11.791], [1.605, 4.425, 11.783], [-0.818, 6.216, 12.25], [0.656, 1.831, 12.293], [-1.68, 2.56, 12.493], [-3.277, 6.906, 12.547], [-2.834, 3.297, 13.823], [1.759, 3.268, 13.852], [-5.187, 3.936, 13.996], [-0.559, 3.954, 14.014], [-1.5, 1.297, 14.455], [-3.04, 5.65, 14.46], [-0.769, 6.342, 14.633], [0.76, 1.986, 14.662], [-1.917, 7.065, 16.035], [-0.385, 2.704, 16.043], [-2.727, 3.39, 16.21], [1.889, 3.393, 16.218], [-5.197, 5.094, 16.675], [-0.572, 5.095, 16.685], [-2.929, 5.784, 16.856], [-1.394, 1.432, 16.862], [-4.077, 6.501, 18.248], [-2.542, 2.155, 18.265], [-1.808, 7.191, 18.421], [-0.273, 2.842, 18.43], [1.878, 4.549, 18.893], [-2.73, 4.543, 18.901], [-5.088, 5.229, 19.055], [-0.47, 5.23, 19.088]]}}], "notes_on_the_results": {"notes": ["at electron barriers under 0.02 eV the Fermi level is inside r²SCAN's own conduction band, whose electrons may hold the barrier up", "the search could add or remove atoms at the chemical potentials given, as if from a reservoir, and the interface energy includes what that gained; had the two crystals been their only source, with pure elements left over, the same cells would give 3.53 J/m², or less if those elements reacted in turn"]}, "run_times": ["structure search with the learned potential PET-MAD, 8 runs (88 to 248 atoms): 296 to 879 s each on 16 vCPUs (AMD EPYC, Intel Xeon).", "r²SCAN relaxation in our DFT code, 4 runs (88 to 248 atoms): 141 to 862 s each on 16 vCPUs (Intel Xeon).", "r²SCAN single point in our DFT code (248 atoms): 1,907 s on 16 vCPUs (Intel Xeon).", "r²SCAN single point in our DFT code, 3 runs (88 to 166 atoms): 83 to 323 s each on 16 vCPUs (Intel Xeon)."]}